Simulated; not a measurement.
{"formula": "PdAl", "space_group": "Pm-3m", "property": "core-level shift in X-ray photoemission", "of": {"line": "Al 2p", "reference": "aluminium, in space group 225"}, "method": {"name": "r²SCAN without spin–orbit coupling, with a core electron lifted to the Fermi level on one atom in a supercell of 32 atoms, and the valence electrons relaxed (ΔSCF). Our own script subtracts the reference crystal's result", "program": "VASP 6.6.1", "known_error": "In our tests on 43 lines of metals it missed the measured shifts by 0.3 eV on average, and Pd's and Pt's in intermetallics were about 0.6 too high."}, "notes": ["A positive shift is a higher binding energy than the reference's. The initial-state part is from the level's depth in the ground state, and the screening part is positive where the hole is screened less well than in the reference. Satellites, vibrations and surfaces are left out.", "The level's depth is from the crystal's own cell, and the screening part from two runs of the supercell with the same settings, with the hole and without. There the hole's atom is a species of its own, and the others may have softer PAW files.", "The reference was calculated at its measured structure.", "The remaining notes are on the crystal's structure and ground state.", "A real form can lie above another if it is made at high pressure or temperature. DFT can also misrank two forms, as r²SCAN puts rutile above anatase, and hcp Co above bcc."], "values": {"binding_energy_from_the_fermi_level_eV": 73.2, "binding_energy_shift_eV": 0.5, "initial_state_part_eV": 0.18, "screening_part_eV": 0.32, "counted_from": "the Fermi level", "reference_counted_from": "the Fermi level"}, "structure": {"cell": {"a": 3.052}, "sites": [["Pd", "1a", 0, 0, 0], ["Al", "1b", 0.5, 0.5, 0.5]], "relaxed_in": "r²SCAN", "starting_structure": "a calculated one from the Materials Project"}, "ground_state": {"method": "r²SCAN", "program": "our DFT code", "energy_above_hull_meV_per_atom": 35, "magnetic_order": "none"}, "notes_on_the_results": {"notes": ["The remaining notes are on the crystal's structure and ground state.", "The crystal lies 35 meV per atom above another structure of this formula, one from the Materials Project in space group P2_13."]}, "run_times": {"this_property": ["VASP, r²SCAN ground state with its core levels, 2 runs: 12 s (1 atom, 23×23×23 k-mesh) and 50 s (2 atoms, 8,788 k-points) on 16 vCPUs (AMD EPYC).", "VASP, r²SCAN ΔSCF core-level binding energy from a ground state and a core-hole run, 2 runs (4×4×4 k-mesh): 59 s (32 atoms) and 77 s (27 atoms) on 16 vCPUs (AMD EPYC).", "Together these used 53 vCPU-minutes.", "Its runs, timed or not, include those on its reference."]}}